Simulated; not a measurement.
{"formula": "Ag3Ga2AlSe6", "space_group": "I-4", "property": "electronic permittivity and Born charges", "method": {"name": "HSE06 perturbation theory, with the ions held, on the structure from r²SCAN", "program": "dft", "known_error": "In our tests of HSE06 on 19 crystals without moments, the electronic permittivity was typically 2% from the measured one, and at worst 35% too low."}, "notes": ["The indices and the reflectance, at normal incidence, hold well below the gap and above the vibrations, and the polarisability is by Clausius and Mossotti's relation. A single permittivity is a mean over directions, and the single index and the reflectance follow from the mean electronic permittivity. The principal indices are listed lowest first, and the birefringence is their spread.", "Tensors have x along a and y in the plane of a and b, and a Born tensor is that of the atom at its site's listed position, with a row for each direction of the field. An element's sites are numbered in the structure's order.", "The structure's stability wasn't tested in HSE06.", "The remaining notes are on the crystal's structure and ground state.", "r²SCAN puts Cu's and Ag's filled d levels too high, so such a compound's gap is typically 0.6 to 1.1 eV too narrow, and can close."], "caution": "Some of these results are doubtful; see the notes after them.", "values": {"electronic_permittivity": 6.56, "refractive_index": 2.56, "principal_refractive_indices": [2.534, 2.576, 2.576], "birefringence": 0.042, "reflectance_below_the_gap": 0.192, "electronic_polarisability_Å3_per_formula_unit": 46.1, "electronic_permittivity_tensor": [[6.64, 0, 0], [0, 6.64, 0], [0, 0, 6.42]], "born_charges_e": [{"site": "Ag1", "mean": 1.19, "tensor": [[1.28, -0.05, 0], [0.05, 1.28, 0], [0, 0, 1.0]]}, {"site": "Ag2", "mean": 1.16, "tensor": [[1.28, 0.05, 0], [-0.05, 1.28, 0], [0, 0, 0.93]]}, {"site": "Ag3", "mean": 1.18, "tensor": [[1.29, -0.07, 0], [0.03, 1.28, 0], [0, 0, 0.96]]}, {"site": "Ag4", "mean": 1.18, "tensor": [[1.27, 0.02, 0], [-0.03, 1.26, 0], [0, 0, 1.01]]}, {"site": "Ga1", "mean": 2.75, "tensor": [[2.67, -0.13, 0], [0.13, 2.67, 0], [0, 0, 2.91]]}, {"site": "Ga2", "mean": 2.69, "tensor": [[2.68, 0.33, 0], [-0.33, 2.68, 0], [0, 0, 2.71]]}, {"site": "Ga3", "mean": 2.71, "tensor": [[2.72, -0.29, 0], [0.19, 2.62, 0], [0, 0, 2.8]]}, {"site": "Al", "mean": 2.58, "tensor": [[2.49, 0.41, 0], [-0.39, 2.5, 0], [0, 0, 2.74]]}, {"site": "Se1", "mean": -1.94, "tensor": [[-1.76, -0.06, 0.01], [0.05, -2.13, 0.7], [-0.06, 0.59, -1.92]]}, {"site": "Se2", "mean": -1.93, "tensor": [[-1.74, -0.06, -0.03], [0.07, -2.13, 0.69], [-0.08, 0.61, -1.92]]}, {"site": "Se3", "mean": -1.91, "tensor": [[-1.73, 0, -0.04], [0.01, -2.18, 0.72], [-0.03, 0.61, -1.81]]}]}, "structure": {"cell": {"a": 6.013, "c": 32.902}, "sites": [["Ag", "2a", 0, 0, 0], ["Ag", "2c", 0, 0.5, 0.25], ["Ag", "4e", 0, 0, 0.3341], ["Ag", "4f", 0, 0.5, 0.5832], ["Ga", "2b", 0, 0, 0.5], ["Ga", "2d", 0, 0.5, 0.75], ["Ga", "4e", 0, 0, 0.1667], ["Al", "4f", 0, 0.5, 0.0832], ["Se", "8g", 0.2147, 0.2506, 0.1244], ["Se", "8g", 0.2151, 0.251, 0.4581], ["Se", "8g", 0.2182, 0.2505, 0.7918]], "relaxed_in": "r²SCAN", "starting_structure": "a guess, made by putting other elements into another crystal's structure, and relaxing or resizing it with learned potentials"}, "ground_state": {"method": "r²SCAN", "program": "dft", "energy_above_hull_meV_per_atom": 0, "magnetic_order": "none"}, "notes_on_the_results": {"notes": ["Those differ slightly, which adds to the error of any difference between the runs, and can by itself fail a check.", "The field's k-mesh was a little too coarse. So HSE06's response is corrected by two thirds of the change that r²SCAN shows from that mesh to a converged one, since HSE06's electronic permittivity changed by about that share in our tests. Uncorrected, the mean electronic permittivity is 6.39.", "Where the gap without exact exchange is narrow or closed, as it is here, HSE06's electronic permittivity can be far off."]}, "run_times": {"this_property": ["HSE06 single point (24 atoms, 25 k-points): 1.8 min on 16 vCPUs (AMD EPYC).", "HSE06 DFPT permittivity and Born charges with their ground state (24 atoms, 25 k-points): 64 min on 32 vCPUs (AMD EPYC).", "r²SCAN DFPT permittivity and Born charges with their ground state (24 atoms, 25 k-points): 7.3 min on 16 vCPUs (AMD EPYC).", "r²SCAN DFPT permittivity and Born charges with their ground state (24 atoms, 49 k-points, further k-points of its own for the field's response): 2.6 min on 16 vCPUs (AMD EPYC).", "Together these used 37 vCPU-hours."]}}